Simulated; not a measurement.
{"subject": "Diffusion of one Mo adatom on Ru(0001) with Ni in a quarter of its top layer", "series": ["Adatoms on Ru(0001) with Ni in a quarter of its top layer, in which the adatom changes", "Mo adatoms on Ru(0001), with a solute in a quarter of its top layer, in which the solute changes"], "substrate": "The cell has Ni₄Ru₆₀ and one adatom, in 10.79 × 10.79 Å at 60°, and is 21.9 Å high. It was cut from the hcp crystal (a = 2.697 Å in r²SCAN+rVV10, and r²SCAN+rVV10's c/a of 1.577), with close-packed rows along x, and its lowest 32 atoms are held. The added element's arrangement is a chosen model, p(2×2), and wasn't compared with others, such as mixed, clustered or misfitted ones. The clean slab was relaxed in each semilocal method, also from one random shake, which found nothing lower by over 0.02 eV. No other reconstruction was tried, whatever the real face does.", "method": {"r²SCAN+rVV10": "Plane-wave PAW in the DFT code, with a cutoff of 510 eV (the middle of a smooth one), 3 × 3 k-points centred on Γ, Gaussian smearing of 0.15 eV extrapolated to zero, and a dipole correction. Sites and saddles were run without spin, unless a test of each found a lower magnetic state. Each site and saddle is converged to 0.03 eV/Å on DFT's own forces, and each saddle's DFT curvature along its path is negative or nearly zero, unless a doubt says otherwise. Forces had an SCF tolerance of 1e-6 eV an atom, which is looser than the default. Each energy had the default, and the program's search for lower electronic states.", "PBEsol": "Converged in the same way at its own lattice constant (-0.2%), with a cutoff of 420 eV. Its points began at r²SCAN+rVV10's, and it had no search of its own for other sites or paths.", "RPBE": "Converged in the same way at its own lattice constant (+1.4%), with a cutoff of 420 eV. Its points began at r²SCAN+rVV10's, and it had no search of its own for other sites or paths.", "search": "The learned potential PET-OMat-S v1.0.0 and then PET-OMAD-S v1.0.0, corrected to this case's 18 r²SCAN+rVV10 points, proposed the structures. From 9 unlike places it found 4 sites and traced 3 paths between sites, and 1 exchange with one surface atom, of which DFT followed the lowest if it came within about 0.6 eV of the hops. Every energy here is DFT's, but which sites a saddle joins, and the stability of each point in other directions, rest on that corrected potential. An exchange that DFT didn't follow can still end far below the adatom's lowest site.", "left_out": "The energies have no zero-point or thermal part, and no spin–orbit coupling. The cell is neutral, and the surface has no defects but those named."}, "known_errors": ["No measurement on a strained, capped, alloyed or partly covered metal was compared. Against 87 measured barriers on flat faces, mostly of metals, r²SCAN+rVV10's median error is 26% (0.08 eV), more often too high than too low, which misses our mark of 20%. Between cases that share an adatom or a substrate and differ by over 0.1 eV, it has the right order in 169 of 186 pairs, with a mean error of 47% of the mean difference. The measurements have errors too, and those of different laboratories sometimes differ severalfold. On the 67 that all three have, the median errors are 25% in r²SCAN+rVV10, 26% in PBEsol and 19% in RPBE.", "Against 26 measured adsorption energies of metal atoms, nearly all on metals, r²SCAN+rVV10's median error is 26% (0.53 eV; always guessing the measured median gives 15%), and it binds too strongly in 21. That misses our mark of 10%.", "A harder search from other starts, begun on another potential, was made for 24 random cases of this sort. It changed none of 31 barriers by over 0.03 eV, and 2 more had a value in only one of the searches. Rearranged structures are only met by chance, and it met one over 0.1 eV below the usual search's lowest in 1 of those cases. In one its lowest site was 1.6 eV (20%) higher.", "In 15 random cases on flat metals, two more layers with a finer k-mesh and more vacuum changed barriers by a mean of 0.01 eV (2% of their mean size) and at most 0.03 eV, and adsorption energies by a mean of 0.04 eV (1% or less of their mean size) and at most 0.14 eV. In 1 case the larger cell gave no barrier. In one more the two cells' lowest sites were unlike structures, 2.8 eV apart.", "In 11 random cases on flat metals, a wider cell changed barriers by a mean of 0.01 eV (3% of their mean size) and at most 0.07 eV, and adsorption energies by a mean of 0.04 eV (1% of their mean size) and at most 0.11 eV. In one more the two cells' lowest sites were unlike structures, 1.1 eV apart."], "meanings": "An adsorption energy is from the clean slab and the free atom, and is negative where the atom binds. A barrier for hopping is the highest saddle on the lowest route that was found from the adatom's lowest site to a copy of it, less that site's energy. A structure counts as rearranged, and not as a site, if an atom of the slab has left its place, or if the adatom lies over 2 Å below where it would touch the slab from above (by covalent radii).", "energies_eV": {"barrier for hopping, in the easiest direction": {"r²SCAN+rVV10": 0.79, "PBEsol": 0.781, "RPBE": 0.826}, "adsorption energy": {"r²SCAN+rVV10": -5.043, "PBEsol": -6.128, "RPBE": -4.817}}, "agreement_between_methods": ["The barrier for hopping spans 0.045 eV among these 3 methods, or 6% of their mean size.", "The adsorption energy spans 1.311 eV among these 3 methods, or 25% of their mean size.", "They agree on the sign of each energy that more than one of them gives."], "rates_per_second": {"about": "At 25, 100, 250 and 400 °C, for crossing one copy of that saddle from the site that its barrier counts from, by transition-state theory with no tunnelling or recrossing. Every method takes r²SCAN+rVV10's prefactors, which treat the adatom alone, on a held slab, as a quantum harmonic oscillator. The prefactors haven't been checked against measurements, and an error of 0.1 eV in a barrier changes a rate 49-fold at 25 °C and 5.6-fold at 400 °C.", "hopping, in the easiest direction": {"prefactor": "3.0e12, 3.0e12, 3.0e12, 3.0e12 (from vibrations of 3.6, 3.6 and 7.6 THz at the site, and 4.7 and 7.1 THz across the saddle)", "r²SCAN+rVV10": "1.3e-1, 6.5e1, 7.4e4, 3.7e6", "PBEsol": "1.9e-1, 8.6e1, 9.0e4, 4.3e6", "RPBE": "3.3e-2, 2.1e1, 3.3e4, 2.0e6", "fastest_over_slowest": "5.8, 4.1, 2.7, 2.2"}}, "routes_in_r²SCAN+rVV10": {"barrier for hopping, in the easiest direction": "Routes of this height span the whole plane. On the corrected potential one of them has 4 moves, of 1.5, 1.6, 1.6 and 1.5 Å, and advances by (-5.4, 0.0) Å."}, "sites_and_saddles_in_r²SCAN+rVV10": {"lowest site": {"place": "an hcp hollow (above an atom of the second layer)", "nearest_neighbours_A": "3 Ru at 2.33", "height_over_the_clean_slab's_outermost_atom_A": 1.67, "most_displaced_atom_of_the_slab": "Ru, by 0.13 Å", "adatom's_Bader_charge_e": 0.5, "adatom's_Hirshfeld_moment_muB": 0.0, "change_in_the_work_function_eV": -0.58, "atoms_around_the_adatom_A": "Mo 0.00 0.00 0.00; Ru 0.00 1.69 -1.60; Ru -1.46 -0.84 -1.60; Ru 1.46 -0.84 -1.60; Ni 2.72 1.57 -1.66; Ni -2.72 1.57 -1.66; Ni 0.00 -3.14 -1.66; Ru 0.00 0.00 -3.73"}, "saddle of the hop": {"energy_over_the_lowest_site_eV": 0.79, "place": "0.2 Å from a bridge", "nearest_neighbours_A": "1 Ru at 2.19, 1 Ni at 2.26, 1 Ru at 2.54", "height_over_the_clean_slab's_outermost_atom_A": 1.56, "most_displaced_atom_of_the_slab": "Ru, by 0.28 Å", "adatom's_Bader_charge_e": 0.52, "adatom's_Hirshfeld_moment_muB": 0.0, "change_in_the_work_function_eV": -0.56, "adatom's_rough_share_of_the_motion_along_the_path": 0.87, "atoms_around_the_adatom_A": "Mo 0.00 0.00 0.00; Ru -0.94 1.30 -1.48; Ni 0.65 -1.46 -1.59; Ru 1.85 0.97 -1.44; Ru -2.12 -1.28 -1.49; Ru -0.80 -0.49 -3.59; Ru 0.52 3.45 -1.56; Ru 3.27 -1.28 -1.56; Ru -3.52 1.08 -1.56; Ru -0.79 -3.63 -1.57; Ru 0.53 1.83 -3.63; Ru 1.85 -0.49 -3.63"}, "other site 1": {"energy_over_the_lowest_site_eV": 0.364, "place": "an hcp hollow (above an atom of the second layer)", "nearest_neighbours_A": "2 Ru at 2.26, 1 Ni at 2.36", "height_over_the_clean_slab's_outermost_atom_A": 1.61, "most_displaced_atom_of_the_slab": "Ru, by 0.19 Å", "adatom's_Bader_charge_e": 0.53, "adatom's_Hirshfeld_moment_muB": 0.0, "change_in_the_work_function_eV": -0.59, "atoms_around_the_adatom_A": "Mo 0.00 0.00 0.00; Ru 1.46 -0.84 -1.51; Ru -1.46 -0.84 -1.51; Ni 0.00 1.75 -1.59; Ru 0.00 -3.10 -1.59; Ru 2.68 1.62 -1.60; Ru -2.68 1.62 -1.60; Ru 0.00 0.03 -3.66"}}, "clean_surface": {"work_function_eV": {"r²SCAN+rVV10": 5.01, "PBEsol": 5.07, "RPBE": 4.73}, "top_layer's_d_band_centre_from_the_Fermi_level_eV": {"r²SCAN+rVV10": {"Ni": -1.58, "Ru": -1.55}}}, "free_atom": {"moment_muB": {"r²SCAN+rVV10": 6.0, "PBEsol": 6.0, "RPBE": 6.0}}, "run_times": ["r²SCAN+rVV10 relaxation of a bulk metal in the DFT code (2 atoms): 12 s on 8 vCPUs (AMD EPYC).", "r²SCAN+rVV10 relaxation of a clean slab (64 atoms): 977 s on 16 vCPUs (AMD EPYC).", "search for sites and paths on the learned potential PET-OMat-S v1.0.0 (65 atoms): 169 s on 8 vCPUs (Intel Xeon).", "r²SCAN+rVV10 single points that steer the search in the DFT code, 4 runs (65 atoms): 156 to 882 s each on 16 vCPUs (AMD EPYC, AMD EPYC 9755).", "search for sites and paths on the learned potential PET-OMAD-S v1.0.0, corrected to the DFT points so far, 2 runs (65 atoms): 94 to 194 s each on 8 vCPUs (AMD EPYC, Intel Xeon).", "r²SCAN+rVV10 points that settle a minimum, and its search for lower states, in the DFT code, 2 runs (65 atoms): 636 to 1,932 s each on 16 vCPUs (AMD EPYC, Intel Xeon).", "r²SCAN+rVV10 points that settle a saddle, and its search for lower states, in the DFT code, 2 runs (65 atoms): 1,726 to 2,524 s each on 16 vCPUs (Intel Xeon).", "r²SCAN+rVV10 single point of a clean slab, with the search for lower states, in the DFT code (64 atoms): 1,201 s on 16 vCPUs (AMD EPYC).", "r²SCAN+rVV10 states of a free atom in the DFT code (1 atoms): 32 s on 8 vCPUs (AMD EPYC).", "r²SCAN+rVV10 single points for the adatom's vibrations in the DFT code, 2 runs (65 atoms): 388 to 484 s each on 16 vCPUs (AMD EPYC 9755, Intel Xeon).", "PBEsol relaxation of a bulk metal in the DFT code (2 atoms): 8 s on 8 vCPUs (AMD EPYC).", "PBEsol relaxation of a clean slab, 2 runs (64 atoms): 35 to 340 s each on 16 vCPUs (AMD EPYC).", "PBEsol single point of a clean slab, with the search for lower states, in the DFT code (64 atoms): 303 s on 16 vCPUs (AMD EPYC).", "PBEsol states of a free atom in the DFT code (1 atoms): 10 s on 8 vCPUs (AMD EPYC).", "PBEsol points that settle a minimum, and its search for lower states, in the DFT code (65 atoms): 491 s on 16 vCPUs (Intel Xeon).", "PBEsol points that settle a saddle, and its search for lower states, in the DFT code, 2 runs (65 atoms): 222 to 365 s each on 16 vCPUs (AMD EPYC, Intel Xeon 6975P-C).", "RPBE relaxation of a bulk metal in the DFT code (2 atoms): 8 s on 8 vCPUs (AMD EPYC).", "RPBE relaxation of a clean slab, 2 runs (64 atoms): 28 to 346 s each on 16 vCPUs (AMD EPYC).", "RPBE single point of a clean slab, with the search for lower states, in the DFT code (64 atoms): 309 s on 16 vCPUs (Intel Xeon).", "RPBE states of a free atom in the DFT code (1 atoms): 9 s on 8 vCPUs (AMD EPYC).", "RPBE points that settle a minimum, and its search for lower states, in the DFT code (65 atoms): 244 s on 16 vCPUs (AMD EPYC).", "RPBE points that settle a saddle, and its search for lower states, in the DFT code, 2 runs (65 atoms): 585 to 603 s each on 16 vCPUs (Intel Xeon)."]}